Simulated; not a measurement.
{"formula": "KTe3O6F", "space_group": "R-3", "property": "surface energy and band edges", "of": {"face": "(0 1 -1 2)", "termination": "Te, with O at 0.35 Å beneath it as cut"}, "method": {"name": "r²SCAN on a slab, with HSE06 for the band edges that are marked so", "program": "dft", "known_error": "In our tests on ten faces, ionisation energies were on average 0.4 eV off in HSE06 and 0.8 in r²SCAN, and up to 1.1 and 1.7 too low (MgO), and seven faces' affinities 0.3 and 0.4 eV off on average, and up to 0.9 and 1.2; the surface energy is untested."}, "notes": ["The cut breaks 5.9 Te–O (1.90 to 2.17 Å), 2.9 K–F (2.67 Å), 2.9 K–O (2.86 Å) and 2.9 Te–F (2.46 Å) bonds per nm², for the two new faces together.", "The slab is bare and stoichiometric. A learned potential (PET-OMat) chose its cut and starting positions, from which r²SCAN relaxed it, with its middle held. A reconstruction may have been missed.", "The values leave out spin–orbit coupling.", "The remaining notes are on the crystal's structure and ground state.", "The gap in r²SCAN is typically 20 to 30% too narrow, by our tests."], "caution": "Some of these results are doubtful; see the notes after them.", "structure": {"cell": {"a": 9.461, "c": 14.125}, "sites": [["K", "6c", 0, 0, 0.1541], ["Te", "18f", 0.018, 0.2649, 0.6291], ["O", "18f", 0.0343, 0.4749, 0.6213], ["O", "18f", 0.0363, 0.5705, 0.9204], ["F", "6c", 0, 0, 0.3431]], "relaxed_in": "r²SCAN", "starting_structure": "a measured one from the Crystallography Open Database", "slab": {"atoms": 66, "thickness_A": 16.0, "surface_cell": {"a": 7.21, "b": 9.46, "gamma": 90.0}}}, "values": {"surface_energy_J_per_m2": 0.41, "ionisation_energy_eV": 6.69, "electron_affinity_eV": 3.01, "ionisation_energy_hse06_eV": 7.23, "electron_affinity_hse06_eV": 2.76, "gap_at_face_eV": 3.68, "tensile_surface_stress_averaged_over_directions_N_per_m": -0.3, "outer_atoms_move_out_from_slab_middle_A": {"Te": -0.27}}, "ground_state": {"method": "r²SCAN", "program": "dft", "energy_above_hull_meV_per_atom": 0, "magnetic_order": "none"}, "notes_on_the_results": {"notes": ["Relaxing moves O atoms by up to 1.8 Å, so the values are of a face that has rearranged, and may no longer end as it was cut."]}, "run_times": {"this_property": ["The learned potential PET-OMat, first guess at the structure, which DFT may not use (22 atoms): 12 s on 4 vCPUs (AMD EPYC).", "The learned potential PET-OMat, screening and relaxations of candidate slabs, 4 runs: from 2.8 min (at most 128 atoms, 1 face) to 11 min (at most 128 atoms, 12 faces) on 16 vCPUs, summing to 23 min.", "r²SCAN relaxation in a fixed cell, 6 runs (cell with vacuum): from 17 s (66 atoms, 4 k-points, 6 steps) to 94 s (110 atoms, 4 k-points, 4 steps) on 16 vCPUs, summing to 4.5 min.", "r²SCAN single point, 9 runs (cell with vacuum): from 8 s (44 atoms, 4 k-points) to 67 s (110 atoms, 9 k-points) on 16 vCPUs, summing to 3.9 min.", "r²SCAN single point, 3 runs (22 atoms): from 16 s (54 k-points) to 33 s (45 k-points) on 4 vCPUs (Intel Xeon), summing to 75 s.", "r²SCAN single point with band energies, 3 runs (9 k-points, cell with vacuum): from 33 s (110 atoms, bands at 6 k-points) to 3.3 min (66 atoms, bands at 17 k-points) on 16 vCPUs, summing to 4.7 min.", "r²SCAN single point with band energies (22 atoms, 3×3×3 k-mesh, bands at 1 k-point): 15 s on 4 vCPUs (Intel Xeon).", "HSE06 single point with band energies (22 atoms, 3×3×3 k-mesh, bands at 3 k-points): 27 s on 16 vCPUs (AMD EPYC).", "HSE06 single point, 3 runs (4 k-points, cell with vacuum): from 36 s (44 atoms) to 83 s (66 atoms) on 16 vCPUs (AMD EPYC), summing to 2.8 min.", "Together these used 10 vCPU-hours.", "These runs were for 3 cuts of its faces together."]}}